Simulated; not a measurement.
{"formula": "Cs4Ge(P2Se6)2", "space_group": "Pca2_1", "property": "a calculation that gave no result", "of": "relaxed structure and ground state", "method": {"name": "SCAN", "program": "VASP 6.6.1", "in_general": "The crystal is relaxed with density functional theory in VASP, a plane-wave PAW code, using SCAN, a meta-GGA functional, with spin. DFT starts from a learned potential's guess (PET-MAD or PET-OMat) where that lies near the starting structure, and from the starting structure too where the guess goes far. A few collinear magnetic orders are tried wherever a moment survives, and the relaxation keeps the starting symmetry unless such an order lowers it. All this is at 0 K, for perfectly ordered crystals, without zero-point energy, spin–orbit coupling, a Hubbard U or long-range dispersion forces. VASP gives the energies, forces and stresses, and our own optimiser moves the atoms and the cell, with the stress corrected for the finite cutoff."}, "notes": ["Its times may leave out other runs that it had begun."], "structure": {"relaxed_in": null, "starting_structure": "a measured one from the Crystallography Open Database", "before_relaxation": {"space_group": "Pca2_1", "cell": {"a": 14.327, "b": 7.62, "c": 24.63}, "sites": [["Cs", "4a", 0.0363, 0.2344, 0], ["Cs", "4a", 0.1244, 0.2697, 0.3919], ["Cs", "4a", 0.1746, 0.6824, 0.1248], ["Cs", "4a", 0.1786, 0.7171, 0.7658], ["Ge", "4a", 0.0769, 0.171, 0.6918], ["P", "4a", 0.0463, 0.7279, 0.3031], ["P", "4a", 0.0986, 0.227, 0.8364], ["P", "4a", 0.107, 0.3333, 0.557], ["P", "4a", 0.2048, 0.1121, 0.5775], ["Se", "4a", 0.016, 0.7567, 0.0166], ["Se", "4a", 0.0549, 0.942, 0.2383], ["Se", "4a", 0.0585, 0.4813, 0.2611], ["Se", "4a", 0.0685, 0.4373, 0.6419], ["Se", "4a", 0.1035, 0.9426, 0.6289], ["Se", "4a", 0.1048, 0.9812, 0.8769], ["Se", "4a", 0.1333, 0.4567, 0.8819], ["Se", "4a", 0.1405, 0.7816, 0.3674], ["Se", "4a", 0.1859, 0.1972, 0.1306], ["Se", "4a", 0.1874, 0.5293, 0.5173], ["Se", "4a", 0.1914, 0.2223, 0.7592], ["Se", "4a", 0.2369, 0.982, 0.5041]]}}, "notes_on_the_results": {"notes": ["VASP ran short of memory."]}, "run_times": {"this_calculation": ["The learned potential PET-MAD, first guess at the structure, which DFT may not use (84 atoms): 18 s on 4 vCPUs (Intel Xeon).", "VASP, SCAN single point, out of memory, 2 runs (84 atoms, 4 k-points, spin-polarised, light settings): 19 to 23 min each on 32 vCPUs (Intel Xeon).", "VASP, check of an input that wasn't run, unfinished: 1 s on 16 vCPUs (Intel Xeon).", "Together these used 22 vCPU-hours."]}}